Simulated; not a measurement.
{"formula": "YbCu3Mn4O12", "space_group": "Im-3", "property": "magnetic moments under pressure", "method": {"name": "r²SCAN+U (U = 1.7 eV on Mn), from cells of slightly less and more volume with the shape and atoms relaxed, at 0 K", "program": "dft", "known_error": "In our tests of r²SCAN on three strongly magnetic metals, the net moment's fall with pressure was within 12% of the measured one in two of them, but three times too small in YFe₂, and in 29 crystals whose d ln m/d ln V was 1 or more, another meta-GGA found no magnetic order in half, and typically differed by a factor of two in the rest."}, "notes": ["The values leave out spin–orbit coupling.", "The remaining notes are on the crystal's structure and ground state.", "r²SCAN binds trivalent Yb too weakly, by about 0.6 eV for each Yb atom beyond its usual error, and divalent YbCl₂ by 0.4, in our tests against measurement. It also puts Yb's filled 4f levels too high, which narrows the gap of a compound of divalent Yb or closes it. r²SCAN binds monovalent Cu in oxides too weakly against divalent Cu and the metal, by about 0.1 eV for each Cu atom in our test against measurement. So it makes Cu₂O unstable against CuO and Cu, though the real one is stable.", "r²SCAN+U can choose the wrong magnetic order, or give one to a crystal that really has none."], "caution": "Some of these results are doubtful; see the notes after them.", "structure": {"cell": {"a": 7.239}, "sites": [["Yb", "2a", 0, 0, 0], ["Cu", "6b", 0, 0.5, 0.5], ["Mn", "8c", 0.25, 0.25, 0.25], ["O", "24g", 0, 0.1777, 0.2984]], "relaxed_in": "r²SCAN+U (U = 1.7 eV on Mn)", "starting_structure": "a calculated one from the Materials Project"}, "values": {"log_moment_slope_with_log_volume": null, "hydrostatic_bulk_modulus_GPa": null}, "ground_state": {"method": "r²SCAN+U", "program": "dft", "energy_above_hull_meV_per_atom": 13, "magnetic_order": "ferrimagnetic", "kind_of_order_is_decided_in_this_method": false}, "notes_on_the_results": {"notes": ["Under pressure the cell's shape doesn't follow smoothly, so the numbers that follow may be far off, and don't count as results. With 2% less and more volume (steps of 0.02 in ln V), and the shape and atoms relaxed, in the same magnetic order, the pressure changes by +4.64 and −4.19 GPa, which is a bulk modulus of 221 GPa. The integral of the spin density's size, which is 0.87 μB per atom, changes by −1.61% when squeezed and by +1.68% when stretched, so d ln m/d ln V is 0.82. The net moment doesn't change.", "Its elastic constants didn't settle whether the structure is mechanically stable, and these results are for it with its symmetry kept.", "The remaining notes are on the crystal's structure and ground state.", "The magnetic order is undecided, since the lowest states are too close to rank with confidence.", "The crystal comes out as a metal with its U, which suits insulators: a U favours moments, and an order of charges or orbitals that would open a gap can be missed."]}, "run_times": {"this_property": ["r²SCAN+U relaxation in a fixed cell, 7 runs (20 atoms, 500 k-points, spin-polarised): from 3.1 min (1 step) to 6.2 min (4 steps) on 16 vCPUs (AMD EPYC), summing to 38 min.", "r²SCAN+U relaxation in a fixed cell (20 atoms, 500 k-points, spin-polarised, 4 steps): 10 min on 32 vCPUs (AMD EPYC).", "r²SCAN+U relaxation in a fixed cell, with its SCF unconverged (20 atoms, 500 k-points, spin-polarised): 3.9 min on 16 vCPUs (AMD EPYC).", "Together these used 17 vCPU-hours."]}}